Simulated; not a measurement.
{"formula": "GaSe2", "space_group": "P1", "property": "point defect", "of": {"defect": "interstitial H"}, "method": {"name": "HSE06 supercell at one k-point, with the atoms held where r²SCAN+rVV10 left them after a search in PBEsol, and corrected for its size", "program": "VASP 6.6.1, with our DFT code for the band gap and the permittivities, and pydefect 0.10.1 for the correction"}, "notes": ["Charges from +1 to −1 were calculated, in a supercell of 48 atoms whose images lie 10.6 Å apart. There, at one mean-value k-point, away from Γ, VASP relaxed twelve defect structures with PBEsol, and then, with r²SCAN+rVV10, the best at each charge that the defect held. A relaxation stops, often at its first step in the second functional, once it is predicted to gain under 4 meV more in the first or 8 meV in the second, and that gain is counted. One that runs out of steps may have up to 50 meV left. The size correction (after Kumagai and Oba) uses a static permittivity of 8.3 to 17.6 by axis.", "Only its likeliest places were calculated, so a lower one may have been missed. Only the nearest neighbours are listed, so longer bonds may be left out."], "caution": "The crystal's structure or ground state is in some doubt; see the notes after the results.", "values": {"host_band_gap_eV": 1.6, "stable_charges": [1, 0, -1], "transition_levels": [{"charges": "+1/0", "above_valence_band_eV": 0.81, "below_conduction_band_eV": 0.79}, {"charges": "0/-1", "above_valence_band_eV": 1.17, "below_conduction_band_eV": 0.43}]}, "structure": {"cell": {"a": 3.849, "b": 6.041, "c": 6.901, "alpha": 69.54, "beta": 87.06, "gamma": 81.91}, "sites": [["Ga", "1a", 0, 0, 0], ["Ga", "1a", 0.324, 0.582, 0.739], ["Se", "1a", 0.1234, 0.9949, 0.6667], ["Se", "1a", 0.4014, 0.4863, 0.4292], ["Se", "1a", 0.4973, 0.8919, 0.2387], ["Se", "1a", 0.8427, 0.4184, 0.9709]], "relaxed_in": "r²SCAN+rVV10", "starting_structure": "a calculated one from the Alexandria database"}, "ground_state": {"method": "r²SCAN+rVV10", "program": "our DFT code", "energy_above_hull_meV_per_atom": 82, "magnetic_order": "none"}, "notes_on_the_results": {"notes": ["VASP then ran HSE06 on three of the defect's structures and on the perfect cell, with the atoms held. Those are the states that were stable in r²SCAN or might become so, and the hybrid hasn't tested any other charge. The valence-band top is the perfect cell's highest level, moved by r²SCAN's step from its k-point to the true top, and the gap of 1.6 eV is HSE06's by our DFT code.", "As the Fermi level rises through the gap, the defect's charge goes from +1 to 0, then −1. (+1/0) lies 0.81 eV above the valence-band top and 0.79 eV below the conduction-band bottom. (0/−1) lies 1.17 eV above the valence-band top and 0.43 eV below the conduction-band bottom.", "Counting from the valence-band top, the study from r²SCAN+rVV10's energies, in the same gap, has (+1/0) at 0.72 eV; (0/−1) at 1.14 eV.", "At a charge of +1, it has 1 Se at 1.57 Å. At a charge of 0, with one unpaired electron and 72% of the atoms' spin on two Se, it has 1 Se at 1.52 Å. At a charge of −1, it has 1 Se at 1.50 Å.", "The remaining notes are on the crystal's structure and ground state.", "At its size, the gap in r²SCAN+rVV10 is typically 20 to 40% too narrow, by our tests, and can be under half the real one."], "on_the_method": {"known_error": "This sort of defect wasn't checked systematically, but donors' levels deeper than 0.1 eV were 0.3 eV from measured ones on average, and anion vacancies' 0.5 eV."}}, "run_times": {"this_property": ["Our DFT code, r²SCAN single point, 2 runs (6 atoms): 13 s (72 k-points) and 30 s (280 k-points) on 4 vCPUs (AMD EPYC).", "Our DFT code, r²SCAN single point with band energies, 3 runs (6 atoms, 72 k-points): from 17 s (bands at 75 k-points) to 27 s (bands at 216 k-points) on 4 vCPUs (AMD EPYC), summing to 66 s.", "Our DFT code, HSE06 single point with band energies (6 atoms, 112 k-points, bands at 4 k-points): 2.2 min on 16 vCPUs (AMD EPYC).", "Our DFT code, r²SCAN single point with band energies (6 atoms, 144 k-points, bands at 4 k-points): 24 s on 4 vCPUs (Intel Xeon).", "Our DFT code, r²SCAN DFPT Γ-point phonons, permittivity and Born charges with their ground state (6 atoms, 160 k-points, 576-point k-mesh for the density and further k-points of its own for the field's response): 1.9 min on 16 vCPUs (AMD EPYC).", "pydefect, finite-size charge corrections, 14 runs: 2 s each on 4 vCPUs (AMD EPYC), summing to 28 s.", "Its runs, timed or not, include those on the perfect crystal, and the semilocal search for the defect's structures."]}}